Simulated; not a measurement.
{"formula": "ZrB12", "space_group": "Fm-3m", "property": "a first look at the mean thermal expansion and, from orthorhombic up, each axis's", "method": {"name": "quasi-harmonic phonons in a learned potential, starting from the crystal as relaxed in r²SCAN", "program": "the learned potential PET-OMAD", "settings": {"potential": "PET-OMAD"}, "run_in": "PET-OMAD", "by_quantity": ["bulk modulus: PET-OMAD, Reuss's bound at 300 K, on a structure that the potential relaxed and DFT didn't", "Grüneisen parameter, linear thermal expansion: PET-OMAD, quasi-harmonic to first order, on a structure that the potential relaxed and DFT didn't, at 300 K", "heat capacity: PET-OMAD, quasi-harmonic to first order, at constant pressure, on a structure that the potential relaxed and DFT didn't, at 300 K", "mean linear thermal expansion: PET-OMAD, quasi-harmonic to first order, on a structure that the potential relaxed and DFT didn't"], "in_general": "The potential, not DFT, relaxes the crystal, whose phonons are calculated with it pulled and pushed. Grüneisen's relation gives the expansion, at the volume of 0 K. A potential's phonons can change erratically with strain. Which axis expands most is often wrong. The potential gives the forces and stresses. Our own scripts relax the crystal and take its compliance and force constants by finite differences, phonopy interpolates those, and the scripts sum over the modes.", "caveats": ["This first-order formula was chosen here over the full quasi-harmonic one because it matched measured expansions better, and this crystal may have been among those compared."]}, "structure": {"cell": {"a": 7.393}, "sites": [["Zr", "4a", 0, 0, 0], ["B", "48i", 0.5, 0.1696, 0.1696]], "relaxed_in": "r²SCAN", "starting_structure": "a measured one from the Crystallography Open Database"}, "values": {"mean_linear_thermal_expansion_at_300_K_by_a_learned_potential_in_10⁻⁶/K": 3.6, "mean_linear_thermal_expansion_from_300_to_1000_K_by_a_learned_potential_in_10⁻⁶/K": 5.9, "mean_Grüneisen_parameter_at_300_K_by_a_learned_potential": 0.94, "thermal_pressure_coefficient_at_300_K_by_a_learned_potential_in_MPa/K": 2.51, "Reuss_bulk_modulus_at_300_K_by_a_learned_potential_in_GPa": "231.6 (and 238.4 at 0 K without vibrations)", "heat_capacity_at_constant_pressure_at_300_K_by_a_learned_potential_in_J/(K·mol_of_atoms)": 12.6, "thermal_expansion_along_a_at_300_K_by_a_learned_potential_in_10⁻⁶/K": 3.6, "thermal_expansion_along_b_at_300_K_by_a_learned_potential_in_10⁻⁶/K": 3.6, "thermal_expansion_along_c_at_300_K_by_a_learned_potential_in_10⁻⁶/K": 3.6}, "notes_on_the_results": {"notes": ["Thermal expansion, quasi-harmonic to first order, in the learned potential PET-OMAD, which learned PBEsol. The potential itself relaxed the crystal, to 7.69 Å³ per atom, and every value here is for that structure, which DFT didn't relax. The phonons are on a dense mesh, with the crystal pulled and pushed a little. It leaves out electrons, spins, defects, melting and other changes of phase, and any anharmonicity beyond the modes' shift with strain.", "At 300 K the mean linear coefficient is 3.6 × 10⁻⁶/K. The mean coefficient is 1.1 at 100 K, 2.3 at 200 K, 4.7 at 400 K, 5.5 at 500 K, 6.4 at 700 K, 7.0 at 1000 K and 7.2 at 1300 K, and averages 5.9 from 300 to 1000 K. The modes and the stiffness are kept as at 0 K, so a real crystal's coefficient usually rises further when hot.", "At 300 K the coefficient is the mean Grüneisen parameter, 0.94, times the heat capacity, 2.67 J/(K cm³), over three times the bulk modulus, 232.4 GPa by Reuss's bound, all at the volume that zero-point motion gives at 0 K. The first two multiply to the thermal pressure coefficient, by which the pressure rises at fixed volume: 2.51 MPa/K.", "The lowest third of the modes, at 305 cm⁻¹ on average and with 77% of their kinetic energy on B, have a Grüneisen parameter of 0.84, and add 1.8 × 10⁻⁶/K to the mean coefficient. For the middle third (663 cm⁻¹, 100% on B) those are 0.99 and 1.2, and for the highest (966 cm⁻¹, 100% on B) 1.19 and 0.7.", "Zero-point motion changes the static crystal's volume by +1.11%, and warming to 300 K by a further +0.15%. That takes the bulk modulus from the static crystal's 238.4 GPa to 231.6. The heat capacity at 300 K is 12.5 J/(K·mol of atoms) at constant volume, and 12.6 at constant pressure."]}, "run_times": {"this_calculation": ["The learned potential PET-OMAD, relaxation (13 atoms): 10 s on 4 vCPUs (AMD EPYC).", "The learned potential PET-OMAD, relaxation, and quasi-harmonic phonons in supercells (13-atom unit cell): 55 s on 4 vCPUs (AMD EPYC).", "Together these used 4.3 vCPU-minutes."]}}